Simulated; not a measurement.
{"formula": "Cr2AlC", "space_group": "P6_3/mmc", "property": "dilute substitutional solute", "of": {"solute": "Zr"}, "method": {"name": "r²SCAN supercell, relaxed in a fixed cell and corrected for its strain", "program": "dft", "known_error": "In pure non-magnetic metals, plain r²SCAN missed 22 measured heats of solution by 0.13 eV on average and up to 0.5, 32 changes of volume by 0.6 Å³ and up to 3.8, with transition metals' the worst, and 18 bindings with a vacancy by 0.07 eV and up to 0.2, and all three heats at saturation were 0.3 to 0.7 eV too high; no compound was checked; no magnet was checked in this functional."}, "notes": ["One atom of Zr took the place of one of Cr or Al or C in an antiferromagnetic supercell of 96 atoms that repeats every 9.9 Å, and the atoms were relaxed in the fixed cell. Each of three unlike sites was calculated.", "No site between the atoms was calculated. Each relaxation kept its starting symmetry, so a lower form with less would have been missed. Zero-point motion and the entropy of vibrations are left out.", "The remaining notes are on the crystal's structure and ground state.", "r²SCAN can give a metal moments that are too large, or that the real one lacks, and can choose the wrong order."], "caution": "The crystal's structure or ground state is in some doubt; see the notes after the results.", "values": {"replaces": "Cr", "heat_of_solution_from_its_element_eV": -0.06, "chemical_potential_of_the_replaced_atom_for_that_heat_from_its_element_eV": -0.06, "heat_of_solution_at_saturation_eV": 1.96, "change_of_volume_Å3_per_solute_atom": 10.2}, "structure": {"cell": {"a": 2.852, "c": 12.795}, "sites": [["Cr", "4f", "1/3", "2/3", 0.5857], ["Al", "2c", "1/3", "2/3", 0.25], ["C", "2a", 0, 0, 0]], "relaxed_in": "r²SCAN", "starting_structure": "a calculated one from the Materials Project"}, "ground_state": {"method": "r²SCAN", "program": "dft", "energy_above_hull_meV_per_atom": 0, "magnetic_order": "antiferromagnetic"}, "notes_on_the_results": {"notes": ["Its heat of solution on Cr is −0.06 eV, counted from ω-Zr (space group P6/mmm, lower in r²SCAN than its usual form), so dissolving it gives off heat. That is for the growth of the host that favours the solute most, with a chemical potential, counted from the element at 0 K, of −0.06 eV for Cr, in equilibrium with elemental C and solid CrAl (structure by analogy). It would be 0.51 eV on Al and 7.25 eV on C, in the growth that favours each. So those differences aren't site preferences. In a growth in which the host is poorest in Cr, the Zr prefers the site of Cr to that of Al by 0.69 eV. In a growth in which the host is poorest in Al, the Zr prefers the site of Cr to that of Al by 0.51 eV. In a growth in which the host is poorest in C, the Zr prefers the site of Cr to that of Al by 0.56 eV. At saturation the heat on Cr is 1.96 eV, with chemical potentials, counted from the elements at 0 K, of −1.96 eV for Zr and 0.00 eV for Cr, in equilibrium with elemental Cr, solid CrAl (structure by analogy) and solid Zr₄Al₃C₆ from the Materials Project. That heat depends on how stable solid CrAl really is, for which only a predicted structure was used. The higher that is, the less dissolves.", "Relaxing moves the nearest atoms: 3 C by 0.08 Å outwards on average. By the cell's stress and the host's bulk modulus, each atom of Zr would swell the crystal by 10.2 Å³, or 90% of a mean atom's volume. For the fixed cell's strain, 0.04 eV has been taken off its energy there. For so large a misfit, larger cells changed the heats by up to 0.2 eV in our tests. The Zr itself has next to no moment. The cell has a net moment of 1.48 μB.", "The remaining notes are on the crystal's structure and ground state.", "In its magnetic order, a distortion strains the crystal by up to 0.2% and shifts atoms by up to 0.04 Å, which is averaged out in the structure that is given."]}, "run_times": {"this_property": ["Choice of a supercell: 2 s on 16 vCPUs (Intel Xeon).", "r²SCAN single point, 11 runs (spin-polarised): from 21 s (16 atoms, 864 k-points) to 10 min (96 atoms, 144 k-points) on 16 vCPUs (AMD EPYC), summing to 30 min.", "r²SCAN single point (96 atoms, 144 k-points, spin-polarised): 7.9 min on 32 vCPUs (AMD EPYC).", "r²SCAN relaxation in a fixed cell, 6 runs (96 atoms, 16 k-points, spin-polarised): from 2.1 min (5 steps) to 4.2 min (7 steps) on 16 vCPUs (AMD EPYC), summing to 20 min.", "Together these used 18 vCPU-hours.", "Its runs, timed or not, include those on the perfect crystal, but not any shared ones behind its elements' energies and its competing phases."]}}